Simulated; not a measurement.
{"formula": "CsTlI4", "space_group": "P2_1/c", "property": "electric field gradients and quadrupole couplings", "method": {"name": "r²SCAN+rVV10", "program": "dft", "known_error": "In our tests on 74 crystals, 83 quadrupole couplings of various elements lay typically 10% from the measured ones, and within 25% four times in five, though small ones can be far off."}, "notes": ["The gradients are for atoms at rest. Vzz is the tensor's principal value of largest size. A coupling is the size of eQVzz/h, for the isotope's tabulated quadrupole moment Q (Stone, IAEA, INDC(NDS)-0833, 2021). A site's number counts its element's sites in the structure's order.", "Spin–orbit coupling is left out, which can move the gradients at and beside Tl and I. In our tests it moved some heavy elements' by next to nothing, and Bi's in Bi₂Se₃ by over half.", "We haven't compared a gradient at Tl with measurement, so the known error doesn't cover it.", "The remaining notes are on the crystal's structure and ground state.", "The gap of a halide in r²SCAN+rVV10 is typically 25 to 35% too narrow, by our tests.", "With spin–orbit coupling a gap in r²SCAN+rVV10 is usually too narrow, so it needn't be nearer the real one than the gap without."], "caution": "The crystal's structure or ground state is in some doubt; see the notes after the results.", "structure": {"cell": {"a": 7.224, "b": 18.66, "c": 8.445, "beta": 104.43}, "sites": [["Cs", "4e", 0.1898, 0.1322, 0.2902], ["Tl", "4e", 0.1876, 0.6276, 0.7965], ["I", "4e", 0.209, 0.1564, 0.7931], ["I", "4e", 0.2758, 0.5459, 0.0857], ["I", "4e", 0.2768, 0.5441, 0.5521], ["I", "4e", 0.3492, 0.7367, 0.3635]], "relaxed_in": "r²SCAN+rVV10", "starting_structure": "a calculated one from the Materials Project"}, "values": {"sites": {"Cs": {"Vzz_1e21_V_per_m2": -2.05, "asymmetry": 0.63, "isotope": "133Cs", "quadrupole_coupling_size_MHz": 0.17, "highest_NQR_line_MHz": 0.035}, "Tl": {"Vzz_1e21_V_per_m2": -7.46, "asymmetry": 0.51}, "I1": {"Vzz_1e21_V_per_m2": 55.5, "asymmetry": 0.13, "Vzz_axis": "towards a neighbouring Tl", "isotope": "127I", "quadrupole_coupling_size_MHz": 923, "highest_NQR_line_MHz": 276}, "I2": {"Vzz_1e21_V_per_m2": 61.1, "asymmetry": 0.02, "Vzz_axis": "towards a neighbouring Tl", "isotope": "127I", "quadrupole_coupling_size_MHz": 1016, "highest_NQR_line_MHz": 305}, "I3": {"Vzz_1e21_V_per_m2": 68.0, "asymmetry": 0.08, "Vzz_axis": "towards a neighbouring Tl", "isotope": "127I", "quadrupole_coupling_size_MHz": 1131, "highest_NQR_line_MHz": 339}, "I4": {"Vzz_1e21_V_per_m2": 68.0, "asymmetry": 0.15, "Vzz_axis": "towards a neighbouring Tl", "isotope": "127I", "quadrupole_coupling_size_MHz": 1132, "highest_NQR_line_MHz": 338}}}, "ground_state": {"method": "r²SCAN+rVV10", "program": "dft", "energy_above_hull_meV_per_atom": 24, "magnetic_order": "none"}, "notes_on_the_results": {"notes": ["By Löwdin's projections, I2's p orbital along the axis of Vzz holds 1.47 electrons, and the two across it 1.87 each on average; I3's p orbital along the axis of Vzz holds 1.44 electrons, and the two across it 1.88 each on average; I4's p orbital along the axis of Vzz holds 1.44 electrons, and the two across it 1.89 each on average. These counts move charge from anions to cations, so they compare only between sites with like neighbours, and to about 0.03 electron. In our tests such counts followed large changes of a gradient, but not always those of about 10%.", "The remaining notes are on the crystal's structure and ground state.", "The ground state's band edges weren't searched for again with spin–orbit coupling, so its gap with that may be too wide."]}, "run_times": {"this_property": ["r²SCAN+rVV10 single point with electric field gradients (24 atoms, 40 k-points): 33 s on 16 vCPUs (AMD EPYC).", "r²SCAN+rVV10 single point (24 atoms, 40 k-points): 50 s on 16 vCPUs (AMD EPYC).", "Together these used 22 vCPU-minutes."]}}